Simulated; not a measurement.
{"material": "WGe₂ on GaN(0001)", "family": "contacts to nitride semiconductors", "design": {"semiconductor": "GaN", "face": "(0001)", "contact": "WGe2"}, "name": "WGe₂ on GaN(0001)", "semiconductor": "GaN", "semiconductor_face": "(0001)", "contact": "WGe2", "contact_structure": "MoSi₂ type", "contact_space_group": "I4/mmm", "spin": "none, so any magnetic order is left out", "terminating_element": null, "segregated_element": null, "method": "Periodic cells of alternating semiconductor and contact, each with two interfaces and its own orientation of the contact, which takes the strain. The learned potential PET-MAD chose each cell's endings and arrangement. Our DFT code then relaxed all but the semiconductor's middle in r²SCAN (PAW, 480 eV). A barrier joins r²SCAN's Fermi level to the bulk's HSE06 band edges through the electrostatic potential in that middle, with spin–orbit coupling in the valence edge. It is the named face's, and the interface energy is the mean of that face's and the opposite one's. The interface energy is against the bulk semiconductor and the strained contact, whose strain energy is the learned potential's, at the chemical potentials given, which are in the middle of any range that is left free, and against the pure element for any added atoms. That with no reservoir has each cell at the potentials that favour it least, of those that the two crystals allow. A relaxation has settled once its forces are under 0.12 eV/Å and the next step promises under 0.03 eV, or once they are under 0.35 eV/Å and two steps have gained under 0.03 eV.", "check_against_measurements": {"summary": "This method failed its comparison with measurements on such contacts. Against published electron barriers of 13 contacts on GaN and AlN, it was 1.16 eV off (root mean square), though studies of n-type and p-type layers differ by more than that among themselves. Within one study, the difference between two contacts was 1.00 eV off, which is worse than the 0.42 eV of predicting none. AlGaN₂, BN, most compounds and interface energies are unchecked. That comparison came before the search was made to favour stoichiometric faces, and a rerun of most of its cases was still worse than predicting none. The calculated gaps of GaN and AlN are 3.15 and 5.61 eV, against a measured 3.43 (Liu et al., MRS Proceedings) and 6.02 (Physical Review B 82, 075208, 2010). So these values are this method's, and aren't known to be a real contact's.", "properties": {}}, "notes": ["on this polar face the barrier is rough, as the potential's slope in the semiconductor's middle is followed in a straight line to the face", "every interface is clean and at 0 K; the search lets the outer 3 to 4 Å of each crystal mix, which for a reactive metal can take up most or all of the contact, as that may be only 11 Å thick", "the search is short and can miss the lowest arrangement, and the barriers have no image lowering or band bending", "the k-mesh is shifted to leave out the zone's centre, so states at a band's very edge aren't sampled; a negative barrier means that the Fermi level lies in the band, and its size is rough", "VASP supplied the band edges' small steps from the k-mesh to the true extrema, and the spin–orbit shift", "in choosing the cells, any more or less N than a stoichiometric face has was priced at whichever end of the semiconductor's range of chemical potentials favours it least", "the search could add or remove outer atoms, so the element that meets the contact needn't be the one that usually ends this face"], "electron_barrier_eV": 1.17, "hole_barrier_eV": 1.98, "hse06_band_gap_eV": 3.15, "interface_energy_J_per_m2": 1.66, "interface_energy_with_no_reservoir_J_per_m2": 1.66, "values_are": "means over the cells", "cells_without_a_result": 0, "barrier_standard_error_eV": 0.21, "barrier_standard_error_is": "from these cells' scatter", "chemical_potentials_against_the_elements_eV": {"Ga": -0.65, "N": -0.65, "W": 0.13, "Ge": 0.13}, "cells": [{"contact_face": "(110)", "contact_strains_percent": [3.6, 3.1], "area_angstrom2": 61.6, "formula": "Ga63Ge36N63W14", "electron_barrier_eV": 1.39, "hole_barrier_eV": 1.77, "interface_energy_J_per_m2": 1.62, "rough_electron_barrier_at_the_opposite_face_eV": 0.42, "k_mesh": [4, 4, 1], "largest_force_eV_per_angstrom": 0.084, "relaxation_settled": true, "thickest_mixed_layer_angstrom": 0.0, "contact_atoms": 50, "contact_atoms_over_3.6_angstrom_from_the_semiconductors": 36, "structure_from_the_learned_potential": {"lattice_angstrom": [[-1.594, 8.284, 0.0], [-6.377, -5.523, 0.0], [2.391, 4.144, 37.497]], "species": ["Ge", "Ge", "Ge", "Ge", "W", "W", "Ge", "Ge", "W", "W", "Ge", "Ge", "Ge", "Ge", "Ge", "Ge", "N", "N", "N", "N", "N", "N", "N", "Ga", "Ga", "Ga", "Ga", "Ga", "Ga", "Ga", "N", "N", "N", "N", "N", "N", "N", "Ga", "Ga", "Ga", "Ga", "Ga", "Ga", "Ga", "N", "N", "N", "N", "N", "N", "N", "Ga", "Ga", "Ga", "Ga", "Ga", "Ga", "Ga", "N", "N", "N", "N", "N", "N", "N", "Ga", "Ga", "Ga", "Ga", "Ga", "Ga", "Ga", "N", "N", "N", "N", "N", "N", "N", "Ga", "Ga", "Ga", "Ga", "Ga", "Ga", "Ga", "N", "N", "N", "N", "N", "N", "N", "Ga", "Ga", "Ga", "Ga", "Ga", "Ga", "Ga", "N", "N", "N", "N", "N", "N", "N", "Ga", "Ga", "Ga", "Ga", "Ga", "Ga", "Ga", "N", "N", "N", "N", "N", "N", "N", "Ga", "Ga", "Ga", "Ga", "Ga", "Ga", "Ga", "N", "N", "N", "N", "N", "N", "N", "Ga", "Ga", "Ga", "Ga", "Ga", "Ga", "Ga", "Ge", "Ge", "Ge", "Ge", "Ge", "Ge", "W", "W", "W", "W", "Ge", "Ge", "Ge", "Ge", "Ge", "Ge", "Ge", "Ge", "Ge", "Ge", "Ge", "Ge", "W", "W", "W", "Ge", "Ge", "Ge", "Ge", "Ge", "Ge", "W", "W", "W"], "cartesian_positions_angstrom": [[-6.6, -4.171, -15.065], [-2.927, 2.318, -15.1], [-7.744, 1.416, -15.065], [-5.02, 0.46, -15.076], [-2.425, -0.426, -15.105], [-5.523, 3.202, -15.095], [-4.455, -2.227, -14.802], [-3.493, 4.993, -14.794], [-7.18, -1.38, -14.94], [-7.954, 2.76, -12.827], [-5.104, -3.207, -12.594], [-2.859, 5.955, -12.573], [-5.315, 2.5, -12.651], [-6.549, 0.255, -12.659], [-2.604, 0.256, -12.65], [-1.412, 2.522, -12.654], [-4.786, -2.783, -10.706], [-3.177, 5.548, -10.68], [-3.156, 0.017, -10.765], [-4.803, 2.743, -10.757], [-6.386, -0.02, -10.694], [-6.373, -5.517, -10.68], [-1.576, 2.785, -10.681], [-4.765, -0.922, -10.127], [-4.769, 4.599, -10.092], [-1.588, 4.596, -10.027], [-1.576, -0.894, -10.0], [-3.192, 1.86, -10.082], [-6.403, 1.831, -10.012], [-6.383, -3.7, -9.989], [-4.769, -0.919, -8.163], [-4.775, 4.596, -8.143], [-1.592, 4.603, -8.095], [-3.192, 1.846, -8.138], [-1.596, -0.914, -8.079], [-6.373, 1.838, -8.088], [-6.376, -3.68, -8.071], [-4.767, -2.753, -7.467], [-6.361, -0.01, -7.456], [-3.198, 0.008, -7.458], [-3.191, 5.52, -7.45], [-4.778, 2.766, -7.455], [-1.601, 2.762, -7.443], [-1.59, 8.283, -7.426], [-4.777, -2.758, -5.524], [-6.371, -0.004, -5.518], [-3.191, 0.004, -5.52], [-4.78, 2.763, -5.518], [0.003, -0.001, -5.498], [-1.597, 2.76, -5.51], [-3.19, 5.522, -5.514], [-6.372, -3.678, -4.862], [-1.592, 4.604, -4.862], [-4.779, -0.921, -4.86], [-6.372, 1.838, -4.86], [-1.597, -0.919, -4.861], [-3.189, 1.842, -4.858], [-4.782, 4.603, -4.86], [-6.377, -3.682, -2.917], [-1.594, 4.602, -2.917], [-4.783, -0.92, -2.917], [-6.377, 1.841, -2.917], [-1.594, -0.92, -2.917], [-3.188, 1.841, -2.917], [-4.783, 4.602, -2.917], [-4.783, -2.761, -2.277], [-6.377, 0.0, -2.277], [-3.188, 0.0, -2.277], [-4.783, 2.761, -2.277], [0.0, 0.0, -2.277], [-1.594, 2.761, -2.277], [-3.188, 5.522, -2.277], [-4.783, -2.761, -0.32], [-6.377, 0.0, -0.32], [-3.188, 0.0, -0.32], [-4.783, 2.761, -0.32], [0.0, 0.0, -0.32], [-1.594, 2.761, -0.32], [-3.188, 5.522, -0.32], [-6.377, -3.682, 0.32], [-1.594, 4.602, 0.32], [-4.783, -0.92, 0.32], [-6.377, 1.841, 0.32], [-1.594, -0.92, 0.32], [-3.188, 1.841, 0.32], [-4.783, 4.602, 0.32], [-6.377, -3.682, 2.277], [-1.594, 4.602, 2.277], [-4.783, -0.92, 2.277], [-6.377, 1.841, 2.277], [-1.594, -0.92, 2.277], [-3.188, 1.841, 2.277], [-4.783, 4.602, 2.277], [-4.783, -2.761, 2.917], [-6.377, 0.0, 2.917], [-3.188, 0.0, 2.917], [-4.783, 2.761, 2.917], [0.0, 0.0, 2.917], [-1.594, 2.761, 2.917], [-3.188, 5.522, 2.917], [-4.782, -2.762, 4.879], [-6.378, -0.0, 4.877], [-3.19, 0.003, 4.874], [-4.784, 2.761, 4.878], [0.002, -0.002, 4.876], [-1.597, 2.76, 4.877], [-3.192, 5.519, 4.875], [-6.378, -3.683, 5.5], [-1.596, 4.602, 5.503], [-4.782, -0.918, 5.503], [-6.375, 1.84, 5.507], [-1.596, -0.922, 5.496], [-3.191, 1.842, 5.508], [-4.782, 4.599, 5.51], [-1.599, -0.923, 7.449], [-4.78, -0.914, 7.466], [-1.6, 4.603, 7.466], [-6.379, -3.686, 7.464], [-3.193, 1.845, 7.475], [-6.374, 1.836, 7.475], [-4.786, 4.597, 7.481], [-4.788, -2.753, 8.068], [-1.595, 2.763, 8.079], [-0.012, -0.014, 8.08], [-6.382, -0.007, 8.09], [-3.176, 0.0, 8.099], [-3.19, 5.536, 8.095], [-4.786, 2.756, 8.108], [-1.604, 8.262, 10.028], [-3.175, 0.013, 10.047], [-6.397, -0.022, 10.061], [-3.201, 5.531, 10.052], [-4.795, -2.734, 10.047], [-1.575, 2.754, 10.052], [-4.791, 2.756, 10.117], [-6.356, -3.707, 10.61], [-4.803, 4.619, 10.64], [-4.776, -0.889, 10.671], [-6.4, 1.818, 10.692], [-1.62, 4.586, 10.693], [-3.167, 1.843, 10.707], [-1.602, -0.918, 10.865], [-7.003, 1.452, 13.119], [-4.183, -0.577, 13.115], [-4.722, 5.307, 13.119], [-6.382, -4.405, 13.124], [-2.148, 4.727, 13.197], [-2.632, 1.669, 13.204], [-1.6, -0.917, 13.532], [-2.373, 3.232, 15.536], [-7.149, 2.337, 15.567], [-4.014, -1.397, 15.579], [-6.096, -3.138, 15.395], [-5.055, 4.075, 15.408], [-6.624, -0.494, 15.479], [-4.536, 1.425, 15.453], [-2.933, 5.985, 15.64], [-1.842, 0.478, 15.63], [-3.734, -2.75, 17.827], [-6.9, 0.994, 17.833], [-2.129, 1.894, 17.866], [-4.244, -0.035, 17.825], [-5.825, -4.596, 17.82], [-2.646, 4.542, 17.876], [-4.749, 2.777, 17.841], [-6.401, -1.855, 17.871], [-1.589, -0.907, 17.888], [-6.124, -3.211, 20.198], [-2.932, 6.042, 20.156], [-4.506, 1.45, 20.175], [-6.62, -0.513, 20.133], [-1.833, 0.464, 20.212], [-5.052, 4.083, 20.185], [-7.122, 2.317, 20.132], [-2.434, 3.212, 20.173], [-3.981, -1.375, 20.157]]}, "structure_relaxed_in_r2scan": {"lattice_angstrom": [[-1.594, 8.284, 0.0], [-6.377, -5.523, 0.0], [2.412, 4.152, 37.435]], "species": ["Ge", "Ge", "Ge", "Ge", "W", "W", "Ge", "Ge", "W", "W", "Ge", "Ge", "Ge", "Ge", "Ge", "Ge", "N", "N", "N", "N", "N", "N", "N", "Ga", "Ga", "Ga", "Ga", "Ga", "Ga", "Ga", "N", "N", "N", "N", "N", "N", "N", "Ga", "Ga", "Ga", "Ga", "Ga", "Ga", "Ga", "N", "N", "N", "N", "N", "N", "N", "Ga", "Ga", "Ga", "Ga", "Ga", "Ga", "Ga", "N", "N", "N", "N", "N", "N", "N", "Ga", "Ga", "Ga", "Ga", "Ga", "Ga", "Ga", "N", "N", "N", "N", "N", "N", "N", "Ga", "Ga", "Ga", "Ga", "Ga", "Ga", "Ga", "N", "N", "N", "N", "N", "N", "N", "Ga", "Ga", "Ga", "Ga", "Ga", "Ga", "Ga", "N", "N", "N", "N", "N", "N", "N", "Ga", "Ga", "Ga", "Ga", "Ga", "Ga", "Ga", "N", "N", "N", "N", "N", "N", "N", "Ga", "Ga", "Ga", "Ga", "Ga", "Ga", "Ga", "N", "N", "N", "N", "N", "N", "N", "Ga", "Ga", "Ga", "Ga", "Ga", "Ga", "Ga", "Ge", "Ge", "Ge", "Ge", "Ge", "Ge", "W", "W", "W", "W", "Ge", "Ge", "Ge", "Ge", "Ge", "Ge", "Ge", "Ge", "Ge", "Ge", "Ge", "Ge", "W", "W", "W", "Ge", "Ge", "Ge", "Ge", "Ge", "Ge", "W", "W", "W"], "cartesian_positions_angstrom": [[-6.584, -4.177, -15.041], [-2.948, 2.341, -15.083], [-7.776, 1.39, -15.044], [-5.014, 0.434, -15.056], [-2.475, -0.446, -15.077], [-5.496, 3.19, -15.069], [-4.486, -2.215, -14.734], [-3.503, 4.972, -14.735], [-7.2, -1.392, -14.899], [-7.974, 2.746, -12.852], [-4.977, -3.36, -12.572], [-2.991, 6.059, -12.549], [-5.2, 2.385, -12.66], [-6.602, 0.28, -12.664], [-2.714, 0.365, -12.664], [-1.373, 2.497, -12.652], [-4.781, -2.802, -10.689], [-3.19, 5.565, -10.651], [-3.154, 0.02, -10.748], [-4.806, 2.74, -10.738], [-6.4, -0.014, -10.702], [-6.378, -5.516, -10.634], [-1.566, 2.78, -10.684], [-4.769, -0.923, -10.163], [-4.766, 4.589, -10.081], [-1.595, 4.602, -10.045], [-1.579, -0.878, -9.988], [-3.192, 1.86, -10.09], [-6.406, 1.838, -10.018], [-6.378, -3.703, -9.989], [-4.775, -0.919, -8.171], [-4.777, 4.593, -8.121], [-1.598, 4.602, -8.096], [-3.191, 1.847, -8.13], [-1.6, -0.911, -8.054], [-6.376, 1.834, -8.077], [-6.378, -3.68, -8.056], [-4.77, -2.75, -7.476], [-6.365, -0.015, -7.47], [-3.205, 0.008, -7.466], [-3.192, 5.52, -7.455], [-4.78, 2.762, -7.458], [-1.603, 2.763, -7.45], [-1.59, 8.282, -7.428], [-4.777, -2.756, -5.521], [-6.373, -0.006, -5.518], [-3.195, 0.004, -5.515], [-4.781, 2.762, -5.511], [0.003, -0.001, -5.49], [-1.598, 2.76, -5.505], [-3.189, 5.521, -5.507], [-6.373, -3.677, -4.867], [-1.594, 4.602, -4.866], [-4.782, -0.921, -4.864], [-6.373, 1.835, -4.865], [-1.599, -0.92, -4.866], [-3.19, 1.841, -4.862], [-4.783, 4.603, -4.865], [-6.377, -3.682, -2.917], [-1.594, 4.602, -2.917], [-4.783, -0.92, -2.917], [-6.377, 1.841, -2.917], [-1.594, -0.92, -2.917], [-3.188, 1.841, -2.917], [-4.783, 4.602, -2.917], [-4.783, -2.761, -2.277], [-6.377, 0.0, -2.277], [-3.188, 0.0, -2.277], [-4.783, 2.761, -2.277], [0.0, 0.0, -2.277], [-1.594, 2.761, -2.277], [-3.188, 5.522, -2.277], [-4.783, -2.761, -0.32], [-6.377, 0.0, -0.32], [-3.188, 0.0, -0.32], [-4.783, 2.761, -0.32], [0.0, 0.0, -0.32], [-1.594, 2.761, -0.32], [-3.188, 5.522, -0.32], [-6.377, -3.682, 0.32], [-1.594, 4.602, 0.32], [-4.783, -0.92, 0.32], [-6.377, 1.841, 0.32], [-1.594, -0.92, 0.32], [-3.188, 1.841, 0.32], [-4.783, 4.602, 0.32], [-6.377, -3.682, 2.277], [-1.594, 4.602, 2.277], [-4.783, -0.92, 2.277], [-6.377, 1.841, 2.277], [-1.594, -0.92, 2.277], [-3.188, 1.841, 2.277], [-4.783, 4.602, 2.277], [-4.783, -2.761, 2.917], [-6.377, 0.0, 2.917], [-3.188, 0.0, 2.917], [-4.783, 2.761, 2.917], [0.0, 0.0, 2.917], [-1.594, 2.761, 2.917], [-3.188, 5.522, 2.917], [-4.782, -2.76, 4.867], [-6.379, 0.0, 4.866], [-3.191, 0.006, 4.864], [-4.784, 2.761, 4.866], [0.002, -0.004, 4.865], [-1.597, 2.762, 4.866], [-3.193, 5.519, 4.864], [-6.379, -3.683, 5.499], [-1.597, 4.604, 5.508], [-4.783, -0.916, 5.508], [-6.374, 1.839, 5.514], [-1.599, -0.922, 5.499], [-3.192, 1.844, 5.514], [-4.785, 4.598, 5.513], [-1.603, -0.922, 7.436], [-4.782, -0.912, 7.456], [-1.6, 4.605, 7.456], [-6.379, -3.685, 7.443], [-3.194, 1.85, 7.467], [-6.37, 1.836, 7.466], [-4.787, 4.596, 7.468], [-4.79, -2.754, 8.072], [-1.589, 2.762, 8.09], [-0.012, -0.013, 8.081], [-6.384, -0.008, 8.105], [-3.178, 0.005, 8.111], [-3.193, 5.535, 8.105], [-4.785, 2.759, 8.127], [-1.604, 8.258, 10.004], [-3.18, 0.022, 10.041], [-6.401, -0.02, 10.062], [-3.202, 5.528, 10.04], [-4.798, -2.736, 10.028], [-1.561, 2.75, 10.042], [-4.787, 2.766, 10.123], [-6.344, -3.717, 10.631], [-4.805, 4.634, 10.666], [-4.777, -0.885, 10.686], [-6.406, 1.826, 10.706], [-1.635, 4.574, 10.725], [-3.154, 1.852, 10.742], [-1.603, -0.916, 10.87], [-6.916, 1.379, 13.112], [-4.26, -0.506, 13.108], [-4.819, 5.471, 13.074], [-6.263, -4.563, 13.062], [-2.138, 4.801, 13.183], [-2.644, 1.61, 13.192], [-1.586, -0.908, 13.552], [-2.346, 3.235, 15.446], [-7.093, 2.382, 15.491], [-4.029, -1.458, 15.5], [-6.095, -3.136, 15.296], [-5.009, 4.067, 15.315], [-6.577, -0.525, 15.427], [-4.547, 1.447, 15.401], [-2.91, 6.002, 15.628], [-1.83, 0.462, 15.62], [-3.712, -2.77, 17.78], [-6.887, 0.989, 17.785], [-2.114, 1.898, 17.828], [-4.222, -0.04, 17.782], [-5.814, -4.594, 17.764], [-2.613, 4.533, 17.837], [-4.705, 2.762, 17.792], [-6.388, -1.847, 17.843], [-1.576, -0.906, 17.877], [-6.105, -3.216, 20.166], [-2.915, 6.035, 20.134], [-4.502, 1.44, 20.139], [-6.601, -0.515, 20.112], [-1.83, 0.47, 20.192], [-5.039, 4.074, 20.137], [-7.09, 2.303, 20.072], [-2.444, 3.22, 20.145], [-3.972, -1.38, 20.13]]}}, {"contact_face": "(101)", "contact_strains_percent": [2.5, -6.3], "area_angstrom2": 70.4, "formula": "Ga72Ge47N72W20", "electron_barrier_eV": 0.96, "hole_barrier_eV": 2.19, "interface_energy_J_per_m2": 1.7, "rough_electron_barrier_at_the_opposite_face_eV": 0.31, "k_mesh": [4, 2, 1], "largest_force_eV_per_angstrom": 0.114, "relaxation_settled": true, "thickest_mixed_layer_angstrom": 0.0, "contact_atoms": 67, "contact_atoms_over_3.6_angstrom_from_the_semiconductors": 51, "structure_from_the_learned_potential": {"lattice_angstrom": [[6.377, 0.0, 0.0], [0.0, 11.045, 0.0], [-0.256, 5.26, 38.567]], "species": ["Ge", "Ge", "Ge", "Ge", "Ge", "W", "W", "W", "W", "W", "Ge", "Ge", "Ge", "Ge", "Ge", "Ge", "Ge", "Ge", "N", "N", "N", "N", "N", "N", "N", "N", "Ga", "Ga", "Ga", "Ga", "Ga", "Ga", "Ga", "Ga", "N", "N", "N", "N", "N", "N", "N", "N", "Ga", "Ga", "Ga", "Ga", "Ga", "Ga", "Ga", "Ga", "N", "N", "N", "N", "N", "N", "N", "N", "Ga", "Ga", "Ga", "Ga", "Ga", "Ga", "Ga", "Ga", "N", "N", "N", "N", "N", "N", "N", "N", "Ga", "Ga", "Ga", "Ga", "Ga", "Ga", "Ga", "Ga", "N", "N", "N", "N", "N", "N", "N", "N", "Ga", "Ga", "Ga", "Ga", "Ga", "Ga", "Ga", "Ga", "N", "N", "N", "N", "N", "N", "N", "N", "Ga", "Ga", "Ga", "Ga", "Ga", "Ga", "Ga", "Ga", "N", "N", "N", "N", "N", "N", "N", "N", "Ga", "Ga", "Ga", "Ga", "Ga", "Ga", "Ga", "Ga", "N", "N", "N", "N", "N", "N", "N", "N", "Ga", "Ga", "Ga", "Ga", "Ga", "Ga", "Ga", "Ga", "N", "N", "N", "N", "N", "N", "N", "N", "Ga", "Ga", "Ga", "Ga", "Ga", "Ga", "Ga", "Ga", "Ge", "Ge", "Ge", "Ge", "Ge", "Ge", "Ge", "Ge", "Ge", "W", "W", "W", "W", "W", "Ge", "Ge", "Ge", "Ge", "Ge", "Ge", "Ge", "Ge", "Ge", "Ge", "W", "W", "W", "W", "W", "Ge", "Ge", "Ge", "Ge", "Ge", "Ge", "Ge", "Ge", "Ge", "Ge", "W", "W", "W", "W", "W", "Ge", "Ge", "Ge", "Ge", "Ge"], "cartesian_positions_angstrom": [[2.751, 5.422, -15.462], [5.352, 3.219, -15.454], [1.478, 1.11, -15.01], [4.096, 9.786, -15.22], [0.169, 7.67, -15.153], [0.457, 5.013, -14.498], [1.68, 9.659, -14.375], [5.414, 0.812, -14.384], [3.018, 3.032, -14.358], [4.13, 7.24, -14.303], [3.3, 0.106, -12.934], [3.24, 5.3, -12.823], [1.094, 2.935, -12.769], [4.959, 2.778, -12.686], [1.781, 7.893, -12.616], [-0.035, 10.433, -12.556], [6.25, 6.227, -12.49], [5.003, 8.462, -12.35], [3.232, 0.042, -10.854], [1.489, 2.791, -10.816], [3.176, 5.46, -10.797], [4.786, 2.758, -10.746], [0.052, 10.977, -10.689], [6.323, 5.622, -10.652], [1.692, 8.247, -10.653], [4.783, 8.298, -10.476], [3.136, 1.873, -10.171], [1.552, 4.618, -10.101], [1.692, 10.115, -10.082], [6.363, 1.8, -10.079], [4.77, 4.596, -10.06], [3.222, 7.283, -9.989], [4.772, 10.185, -9.985], [0.062, 7.425, -9.904], [3.168, 1.852, -8.201], [1.584, 4.604, -8.155], [6.37, 1.829, -8.145], [1.625, 10.124, -8.131], [4.779, 4.598, -8.127], [4.779, 10.151, -8.069], [3.202, 7.334, -8.065], [0.024, 7.379, -8.01], [1.586, 2.763, -7.49], [4.769, 2.75, -7.488], [0.024, 11.045, -7.456], [3.185, 0.034, -7.452], [6.375, 5.513, -7.443], [3.182, 5.497, -7.439], [4.782, 8.295, -7.423], [1.629, 8.298, -7.415], [0.009, 0.001, -5.519], [3.189, 11.059, -5.517], [1.592, 2.761, -5.543], [6.376, 5.515, -5.51], [4.779, 2.755, -5.541], [3.185, 5.512, -5.508], [1.606, 8.292, -5.49], [4.783, 8.289, -5.494], [4.785, 10.134, -4.861], [1.601, 10.133, -4.854], [6.377, 1.843, -4.87], [4.783, 4.593, -4.862], [3.186, 1.85, -4.863], [1.592, 4.595, -4.859], [6.381, 7.364, -4.859], [3.194, 7.359, -4.853], [4.783, 10.125, -2.917], [1.594, 10.125, -2.917], [6.377, 1.841, -2.917], [4.783, 4.602, -2.917], [3.188, 1.841, -2.917], [1.594, 4.602, -2.917], [6.377, 7.363, -2.917], [3.188, 7.363, -2.917], [0.0, 0.0, -2.277], [3.188, 11.045, -2.277], [1.594, 2.761, -2.277], [6.377, 5.522, -2.277], [4.783, 2.761, -2.277], [3.188, 5.522, -2.277], [1.594, 8.284, -2.277], [4.783, 8.284, -2.277], [0.0, 0.0, -0.32], [3.188, 11.045, -0.32], [1.594, 2.761, -0.32], [6.377, 5.522, -0.32], [4.783, 2.761, -0.32], [3.188, 5.522, -0.32], [1.594, 8.284, -0.32], [4.783, 8.284, -0.32], [4.783, 10.125, 0.32], [1.594, 10.125, 0.32], [6.377, 1.841, 0.32], [4.783, 4.602, 0.32], [3.188, 1.841, 0.32], [1.594, 4.602, 0.32], [6.377, 7.363, 0.32], [3.188, 7.363, 0.32], [4.783, 10.125, 2.277], [1.594, 10.125, 2.277], [6.377, 1.841, 2.277], [4.783, 4.602, 2.277], [3.188, 1.841, 2.277], [1.594, 4.602, 2.277], [6.377, 7.363, 2.277], [3.188, 7.363, 2.277], [0.0, 0.0, 2.917], [3.188, 11.045, 2.917], [1.594, 2.761, 2.917], [6.377, 5.522, 2.917], [4.783, 2.761, 2.917], [3.188, 5.522, 2.917], [1.594, 8.284, 2.917], [4.783, 8.284, 2.917], [-0.001, 0.003, 4.878], [3.191, 11.045, 4.878], [1.6, 2.758, 4.874], [6.378, 5.518, 4.877], [4.784, 2.763, 4.88], [3.186, 5.522, 4.881], [1.585, 8.284, 4.876], [4.776, 8.28, 4.881], [4.784, 10.122, 5.499], [1.594, 10.126, 5.494], [6.383, 1.848, 5.499], [4.783, 4.605, 5.506], [3.192, 1.841, 5.506], [1.594, 4.595, 5.503], [6.372, 7.357, 5.5], [3.175, 7.364, 5.502], [0.016, 1.858, 7.462], [1.593, 10.133, 7.457], [1.592, 4.584, 7.468], [6.362, 7.349, 7.467], [3.148, 7.368, 7.472], [4.784, 4.611, 7.475], [3.2, 1.833, 7.477], [4.792, 10.114, 7.469], [0.006, 0.023, 8.062], [4.762, 8.261, 8.063], [3.195, 11.032, 8.076], [1.551, 8.305, 8.089], [3.172, 5.519, 8.073], [4.795, 2.766, 8.079], [0.015, 5.512, 8.103], [1.615, 2.755, 8.119], [0.006, 0.058, 10.021], [3.161, 5.525, 10.032], [4.728, 8.23, 10.032], [4.811, 2.778, 10.041], [1.485, 8.343, 10.074], [3.217, 10.999, 10.056], [0.04, 5.491, 10.085], [1.656, 2.731, 10.11], [4.835, 10.08, 10.599], [3.092, 7.379, 10.616], [1.574, 10.192, 10.699], [4.771, 4.622, 10.635], [6.307, 7.318, 10.73], [0.02, 1.878, 10.715], [3.27, 1.796, 10.716], [1.632, 4.569, 10.785], [5.711, 9.594, 12.915], [2.196, 7.059, 12.937], [4.635, 4.794, 13.099], [3.743, 1.403, 13.151], [6.237, 2.134, 13.325], [1.946, 4.304, 13.45], [1.389, 10.975, 13.412], [5.939, 6.966, 13.452], [3.418, 8.979, 13.91], [1.02, 8.684, 14.934], [4.871, 10.914, 14.99], [3.626, 6.451, 14.98], [2.181, 2.03, 15.02], [6.171, 4.24, 15.034], [3.756, 3.894, 15.763], [1.239, 6.146, 15.826], [2.49, 10.601, 15.947], [5.044, 8.367, 15.962], [6.237, 1.78, 16.015], [2.666, 8.035, 16.99], [5.243, 5.799, 16.974], [3.902, 1.464, 16.993], [0.125, 10.275, 16.964], [1.436, 3.644, 17.016], [5.412, 3.356, 18.064], [1.567, 1.157, 18.064], [0.31, 7.78, 18.023], [2.875, 5.569, 18.037], [4.128, 9.99, 18.037], [0.501, 5.278, 19.076], [3.042, 3.082, 19.11], [1.77, 9.704, 19.069], [4.331, 7.475, 19.079], [5.579, 0.872, 19.09], [1.951, 7.13, 20.089], [4.5, 4.939, 20.112], [3.222, 0.541, 20.109], [5.777, 9.366, 20.064], [0.648, 2.741, 20.133], [4.672, 2.454, 21.176], [0.856, 0.24, 21.102], [5.945, 6.864, 21.106], [2.136, 4.652, 21.116], [3.414, 9.074, 21.106], [6.162, 4.454, 22.241], [2.27, 2.209, 22.245], [1.082, 8.718, 22.131], [3.527, 6.566, 22.227], [4.901, 11.034, 22.222]]}, "structure_relaxed_in_r2scan": {"lattice_angstrom": [[6.377, 0.0, 0.0], [0.0, 11.045, 0.0], [-0.445, 5.288, 38.589]], "species": ["Ge", "Ge", "Ge", "Ge", "Ge", "W", "W", "W", "W", "W", "Ge", "Ge", "Ge", "Ge", "Ge", "Ge", "Ge", "Ge", "N", "N", "N", "N", "N", "N", "N", "N", "Ga", "Ga", "Ga", "Ga", "Ga", "Ga", "Ga", "Ga", "N", "N", "N", "N", "N", "N", "N", "N", "Ga", "Ga", "Ga", "Ga", "Ga", "Ga", "Ga", "Ga", "N", "N", "N", "N", "N", "N", "N", "N", "Ga", "Ga", "Ga", "Ga", "Ga", "Ga", "Ga", "Ga", "N", "N", "N", "N", "N", "N", "N", "N", "Ga", "Ga", "Ga", "Ga", "Ga", "Ga", "Ga", "Ga", "N", "N", "N", "N", "N", "N", "N", "N", "Ga", "Ga", "Ga", "Ga", "Ga", "Ga", "Ga", "Ga", "N", "N", "N", "N", "N", "N", "N", "N", "Ga", "Ga", "Ga", "Ga", "Ga", "Ga", "Ga", "Ga", "N", "N", "N", "N", "N", "N", "N", "N", "Ga", "Ga", "Ga", "Ga", "Ga", "Ga", "Ga", "Ga", "N", "N", "N", "N", "N", "N", "N", "N", "Ga", "Ga", "Ga", "Ga", "Ga", "Ga", "Ga", "Ga", "N", "N", "N", "N", "N", "N", "N", "N", "Ga", "Ga", "Ga", "Ga", "Ga", "Ga", "Ga", "Ga", "Ge", "Ge", "Ge", "Ge", "Ge", "Ge", "Ge", "Ge", "Ge", "W", "W", "W", "W", "W", "Ge", "Ge", "Ge", "Ge", "Ge", "Ge", "Ge", "Ge", "Ge", "Ge", "W", "W", "W", "W", "W", "Ge", "Ge", "Ge", "Ge", "Ge", "Ge", "Ge", "Ge", "Ge", "Ge", "W", "W", "W", "W", "W", "Ge", "Ge", "Ge", "Ge", "Ge"], "cartesian_positions_angstrom": [[2.875, 5.308, -15.471], [5.446, 3.143, -15.425], [1.571, 0.986, -15.255], [4.208, 9.682, -15.152], [0.29, 7.551, -15.138], [0.6, 4.919, -14.452], [1.775, 9.616, -14.391], [5.56, 0.755, -14.417], [3.087, 2.852, -14.333], [4.251, 7.153, -14.314], [3.279, 0.293, -13.049], [3.022, 5.353, -12.851], [1.094, 2.692, -12.831], [5.008, 2.941, -12.709], [1.605, 8.049, -12.51], [-0.028, 10.422, -12.54], [6.318, 6.164, -12.485], [5.015, 8.432, -12.379], [3.236, 0.057, -10.83], [1.482, 2.77, -10.816], [3.12, 5.476, -10.765], [4.794, 2.784, -10.751], [0.044, 10.974, -10.67], [6.304, 5.626, -10.627], [1.657, 8.28, -10.583], [4.767, 8.284, -10.491], [3.139, 1.881, -10.202], [1.521, 4.592, -10.114], [1.7, 10.159, -10.066], [6.351, 1.804, -10.092], [4.73, 4.615, -10.078], [3.201, 7.286, -9.994], [4.756, 10.181, -10.011], [0.029, 7.423, -9.886], [3.163, 1.865, -8.196], [1.562, 4.603, -8.142], [6.357, 1.832, -8.138], [1.618, 10.137, -8.105], [4.761, 4.608, -8.124], [4.77, 10.148, -8.072], [3.186, 7.34, -8.056], [0.008, 7.385, -7.99], [1.576, 2.762, -7.498], [4.759, 2.758, -7.5], [0.009, 11.048, -7.464], [3.184, 0.046, -7.461], [6.359, 5.512, -7.448], [3.162, 5.499, -7.449], [4.765, 8.3, -7.426], [1.619, 8.306, -7.419], [0.002, 0.004, -5.514], [3.186, 11.065, -5.512], [1.586, 2.764, -5.536], [6.368, 5.52, -5.504], [4.774, 2.762, -5.538], [3.177, 5.516, -5.505], [1.599, 8.296, -5.483], [4.775, 8.294, -5.488], [4.78, 10.138, -4.865], [1.597, 10.139, -4.861], [6.37, 1.846, -4.876], [4.775, 4.597, -4.868], [3.182, 1.854, -4.87], [1.584, 4.597, -4.865], [6.375, 7.368, -4.866], [3.187, 7.361, -4.858], [4.783, 10.125, -2.917], [1.594, 10.125, -2.917], [6.377, 1.841, -2.917], [4.783, 4.602, -2.917], [3.188, 1.841, -2.917], [1.594, 4.602, -2.917], [6.377, 7.363, -2.917], [3.188, 7.363, -2.917], [0.0, 0.0, -2.277], [3.188, 11.045, -2.277], [1.594, 2.761, -2.277], [6.377, 5.522, -2.277], [4.783, 2.761, -2.277], [3.188, 5.522, -2.277], [1.594, 8.284, -2.277], [4.783, 8.284, -2.277], [0.0, 0.0, -0.32], [3.188, 11.045, -0.32], [1.594, 2.761, -0.32], [6.377, 5.522, -0.32], [4.783, 2.761, -0.32], [3.188, 5.522, -0.32], [1.594, 8.284, -0.32], [4.783, 8.284, -0.32], [4.783, 10.125, 0.32], [1.594, 10.125, 0.32], [6.377, 1.841, 0.32], [4.783, 4.602, 0.32], [3.188, 1.841, 0.32], [1.594, 4.602, 0.32], [6.377, 7.363, 0.32], [3.188, 7.363, 0.32], [4.783, 10.125, 2.277], [1.594, 10.125, 2.277], [6.377, 1.841, 2.277], [4.783, 4.602, 2.277], [3.188, 1.841, 2.277], [1.594, 4.602, 2.277], [6.377, 7.363, 2.277], [3.188, 7.363, 2.277], [0.0, 0.0, 2.917], [3.188, 11.045, 2.917], [1.594, 2.761, 2.917], [6.377, 5.522, 2.917], [4.783, 2.761, 2.917], [3.188, 5.522, 2.917], [1.594, 8.284, 2.917], [4.783, 8.284, 2.917], [0.013, 0.016, 4.866], [3.204, 11.058, 4.866], [1.613, 2.77, 4.865], [6.39, 5.529, 4.868], [4.796, 2.775, 4.87], [3.197, 5.532, 4.87], [1.595, 8.296, 4.866], [4.787, 8.29, 4.87], [4.799, 10.135, 5.499], [1.609, 10.14, 5.496], [6.396, 1.861, 5.506], [4.795, 4.616, 5.513], [3.206, 1.854, 5.513], [1.606, 4.605, 5.511], [6.382, 7.367, 5.507], [3.185, 7.373, 5.505], [0.04, 1.88, 7.457], [1.625, 10.156, 7.444], [1.617, 4.6, 7.462], [6.38, 7.367, 7.462], [3.167, 7.383, 7.458], [4.804, 4.629, 7.466], [3.227, 1.856, 7.469], [4.822, 10.137, 7.45], [0.037, 0.042, 8.072], [4.775, 8.286, 8.067], [3.231, 11.056, 8.087], [1.575, 8.327, 8.091], [3.196, 5.536, 8.096], [4.822, 2.788, 8.103], [0.037, 5.523, 8.115], [1.642, 2.772, 8.138], [0.06, 0.082, 10.012], [3.196, 5.555, 10.039], [4.738, 8.277, 10.017], [4.854, 2.813, 10.053], [1.52, 8.38, 10.054], [3.282, 11.043, 10.045], [0.069, 5.514, 10.076], [1.698, 2.758, 10.115], [4.894, 10.118, 10.63], [3.11, 7.409, 10.654], [1.644, 10.231, 10.718], [4.802, 4.653, 10.701], [6.329, 7.358, 10.685], [0.063, 1.901, 10.752], [3.321, 1.83, 10.746], [1.668, 4.596, 10.827], [5.633, 9.776, 12.992], [2.146, 7.019, 12.928], [4.795, 4.978, 13.134], [3.742, 1.536, 13.214], [6.294, 2.083, 13.322], [1.875, 4.298, 13.486], [1.564, 10.829, 13.3], [5.906, 7.27, 13.236], [3.354, 8.889, 13.992], [0.94, 8.625, 14.963], [4.723, 10.833, 15.095], [3.53, 6.35, 14.981], [2.101, 1.943, 15.042], [6.091, 4.086, 15.106], [3.681, 3.832, 15.82], [1.126, 6.1, 15.761], [2.378, 10.55, 16.009], [4.975, 8.284, 15.996], [6.163, 1.691, 16.083], [2.581, 7.946, 17.013], [5.166, 5.723, 16.987], [3.805, 1.416, 17.035], [0.03, 10.204, 16.995], [1.346, 3.576, 17.045], [5.318, 3.281, 18.11], [1.482, 1.079, 18.103], [0.24, 7.706, 18.053], [2.798, 5.492, 18.053], [4.048, 9.914, 18.074], [0.427, 5.213, 19.089], [2.956, 3.019, 19.146], [1.701, 9.636, 19.088], [4.258, 7.415, 19.089], [5.502, 0.806, 19.118], [1.878, 7.074, 20.099], [4.404, 4.882, 20.151], [3.144, 0.468, 20.145], [5.703, 9.292, 20.104], [0.566, 2.679, 20.173], [4.593, 2.393, 21.188], [0.781, 0.183, 21.133], [5.885, 6.799, 21.128], [2.035, 4.621, 21.139], [3.354, 9.014, 21.143], [6.054, 4.33, 22.262], [2.198, 2.151, 22.295], [1.016, 8.675, 22.148], [3.489, 6.5, 22.234], [4.839, 10.959, 22.258]]}}], "run_times": ["structure search with the learned potential PET-MAD, 2 runs (176 to 211 atoms): 565 to 1,078 s each on 16 vCPUs (AMD EPYC, Intel Xeon).", "r²SCAN relaxation in our DFT code, 2 runs (176 to 211 atoms): 247 to 476 s each on 16 vCPUs (AMD EPYC).", "r²SCAN single point in our DFT code (176 atoms): 1,678 s on 16 vCPUs (Intel Xeon).", "r²SCAN single point in our DFT code (211 atoms): 127 s on 16 vCPUs (AMD EPYC)."]}